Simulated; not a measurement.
{"formula": "BaAgTeF", "space_group": "P4/nmm", "property": "point defect", "of": {"defect": "N on Te's site"}, "method": {"name": "HSE06 supercell at one k-point, with the atoms held where r²SCAN+rVV10 left them after a search in PBEsol, and corrected for its size", "program": "VASP 6.6.1, with our DFT code for the band gap and the permittivities, and pydefect 0.10.1 for the correction"}, "notes": ["Charges from +1 to −1 were calculated, in a supercell of 48 atoms whose images lie 10.1 Å apart. There, at one mean-value k-point, away from Γ, VASP relaxed 13 defect structures with PBEsol, and then, with r²SCAN+rVV10, the best at each charge that the defect held. A relaxation stops, often at its first step in the second functional, once it is predicted to gain under 4 meV more in the first or 8 meV in the second, and that gain is counted. One that runs out of steps may have up to 50 meV left. The size correction (after Kumagai and Oba) uses a static permittivity of 12.3 to 13.2 by axis.", "Each charge's spin was chosen at a k-point that splits degenerate levels, and in PBEsol unless another came close there, so a higher one may be the true one. Only the nearest neighbours are listed, so longer bonds may be left out.", "The remaining notes are on the crystal's structure and ground state.", "r²SCAN+rVV10 puts Cu's and Ag's filled d levels too high, so such a compound's gap is typically 0.6 to 1.1 eV too narrow, and can close.", "With spin–orbit coupling a gap in r²SCAN+rVV10 is usually too narrow, so it needn't be nearer the real one than the gap without."], "caution": "Some of these results are doubtful; see the notes after them.", "structure": {"origin_choice": 2, "cell": {"a": 4.529, "c": 9.544}, "sites": [["Ag", "2a", 0.75, 0.25, 0], ["Ba", "2c", 0.25, 0.25, 0.3538], ["Te", "2c", 0.25, 0.25, 0.8129], ["F", "2b", 0.75, 0.25, 0.5]], "relaxed_in": "r²SCAN+rVV10", "starting_structure": "a calculated one from the Materials Project"}, "values": {"host_band_gap_eV": 2.52, "stable_charges": [1, 0, -1], "transition_levels": [{"charges": "+1/0", "above_valence_band_eV": 0.06, "below_conduction_band_eV": 2.46}, {"charges": "0/-1", "above_valence_band_eV": 0.9, "below_conduction_band_eV": 1.62}]}, "ground_state": {"method": "r²SCAN+rVV10", "program": "our DFT code", "energy_above_hull_meV_per_atom": 0, "magnetic_order": "none"}, "notes_on_the_results": {"notes": ["VASP then ran HSE06 on three of the defect's structures and on the perfect cell, with the atoms held. Those are the states that were stable in r²SCAN or might become so, and the hybrid hasn't tested any other charge. The valence-band top is the perfect cell's highest level, moved by r²SCAN's step from its k-point to the true top, and the gap of 2.5 eV is HSE06's by our DFT code. These values leave out spin–orbit coupling, which narrows the ground state's gap by 0.20 eV.", "As the Fermi level rises through the gap, the defect's charge goes from +1 to 0, then −1. (+1/0) lies 0.06 eV above the valence-band top and 2.46 eV below the conduction-band bottom. (0/−1) lies 0.90 eV above the valence-band top and 1.62 eV below the conduction-band bottom.", "Counting from the valence-band top, the study from r²SCAN+rVV10's energies, in the same gap, has (+1/0) at 0.04 eV; (0/−1) at 0.82 eV. Not all of that study's levels are settled.", "At a charge of −1, it has 3 Ag at 2.06 to 2.93 Å and 2 Ba at 2.77 to 2.85 Å, where Te had 4 Ag at 2.88 Å and 4 Ba at 3.58 Å (of which 1 Ag is now 3.25 Å away and 2 Ba are now 3.87 to 4.02 Å away), and lies 0.7 Å off the site, and one Ag atom has moved 1.5 Å towards the defect's site. At a charge of 0, with one unpaired electron and 85% of the atoms' spin on one N, it has 2 Ag at 2.20 Å and 4 Ba at 3.11 to 3.66 Å, where Te had 4 Ag at 2.88 Å and 4 Ba at 3.58 Å (of which 2 Ag are now 3.12 to 3.31 Å away), and lies 0.3 Å off the site, and 2 Ag atoms have moved 0.7 to 1.0 Å towards the defect's site. At a charge of +1, with two unpaired electrons and 57% of the atoms' spin on one N, it has 4 Ag at 2.20 to 2.30 Å, where Te had 4 Ag at 2.88 Å and 4 Ba at 3.58 Å (of which 4 Ba are now 3.87 to 3.95 Å away), and lies 0.6 Å off the site.", "The level (+1/0) lies so near the valence-band top that the charge +1 may not be stable. HSE06 often makes so wide a gap too narrow, by a few tenths of an eV or, in the widest, by over 2 eV, so levels may lie further from one edge or both than is given, and one just inside the true gap may be missed."], "on_the_method": {"known_error": "Only two deep acceptors' levels were checked, which were 0.06 and 0.13 eV deeper than measured."}}, "run_times": {"this_property": ["Our DFT code, r²SCAN single point, 2 runs (8 atoms): 11 s (75 k-points) and 11 s (192 k-points) on 4 vCPUs (AMD EPYC).", "Our DFT code, r²SCAN single point with band energies, 2 runs (8 atoms, 75 k-points): 9 s (bands at 3 k-points) and 17 s (bands at 58 k-points) on 4 vCPUs (AMD EPYC).", "Our DFT code, HSE06 single point with band energies (8 atoms, 75 k-points, bands at 2 k-points): 44 s on 16 vCPUs (AMD EPYC).", "Our DFT code, r²SCAN single point with band energies (8 atoms, 147 k-points, bands at 4 k-points): 9 s on 4 vCPUs (AMD EPYC).", "Our DFT code, r²SCAN DFPT Γ-point phonons, permittivity and Born charges with their ground state (8 atoms, 72 k-points, further k-points of its own for the field's response): 36 s on 16 vCPUs (AMD EPYC).", "pydefect, finite-size charge corrections, 13 runs: 2 to 3 s each on 4 vCPUs, summing to 30 s.", "Its runs, timed or not, include those on the perfect crystal, and the semilocal search for the defect's structures."]}}